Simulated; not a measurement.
{"formula": "Ag3AuO2", "space_group": "R-3m", "property": "elastic stiffness", "method": {"name": "r²SCAN, from the stresses under strains of about 1% with the atoms relaxed, at 0 K", "program": "dft", "known_error": "In our tests of r²SCAN on semiconductors and insulators without moments, the bulk modulus was typically 6% from the measured one (167 crystals), and the shear modulus 4%, mostly too high (57)."}, "notes": ["The constants are the independent ones, in Voigt's notation, with x along a and y in the plane of a and b.", "The values leave out spin–orbit coupling.", "The remaining notes are on the crystal's structure and ground state.", "r²SCAN puts Cu's and Ag's filled d levels too high, so such a compound's gap is typically 0.8 to 1.5 eV too narrow, and can close."], "structure": {"cell": {"a": 7.059, "c": 7.408}, "sites": [["Ag", "9d", 0.5, 0, 0.5], ["Au", "3b", 0, 0, 0.5], ["O", "6c", 0, 0, 0.2296]], "relaxed_in": "r²SCAN", "starting_structure": "a calculated one, made by putting other elements into a structure from the Materials Project or the Crystallography Open Database and relaxing it with the learned potential PET-OMat"}, "values": {"bulk_modulus_GPa": null, "shear_modulus_GPa": null, "young_modulus_GPa": null, "poisson_ratio": null, "elastically_stable": null, "elastic_constants_GPa": {"C11": 99.7, "C12": 99.2, "C13": 70.3, "C33": 72.7, "C44": 3.9, "C14": -1.2}, "density_g_per_cm3": 8.61}, "ground_state": {"method": "r²SCAN", "program": "dft", "energy_above_hull_meV_per_atom": 21, "magnetic_order": "none"}, "notes_on_the_results": {"notes": ["No moduli are given, since a strain in the proportions ε₅ = 0.3, ε₆ = 1 costs too little to tell whether the crystal is mechanically stable."]}, "run_times": {"this_property": ["r²SCAN relaxation in a fixed cell for the elastic constants, 5 runs (6 atoms, 540 k-points): from 15 s to 62 s (both of those: 3 steps) on 4 vCPUs, summing to 2.8 min."]}}